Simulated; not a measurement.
{"formula": "NbSb2", "space_group": "I4/mcm", "property": "Mössbauer parameters", "of": {"nucleus": "121Sb"}, "method": {"name": "r²SCAN", "program": "dft", "known_error": "In our tests its isomer shifts missed 16 measured ones by 0.5 mm/s on average, and its quadrupole couplings missed 83 measured ones of various elements, three of them Sb's, by 10% in the median."}, "notes": ["The parameters are for atoms at rest. Velocities are for the γ ray of 37.13 keV. The coupling is eQVzz, for the ground level's tabulated quadrupole moment Q of −543 mb (Stone, IAEA, INDC(NDS)-0833, 2021).", "The isomer shift is against InSb, from the density at the nucleus by a straight line that is fitted to the measured shifts of 16 sites. In our tests that line put InSb itself at +0.47 mm/s, and not at zero. How well it ranks similar crystals hasn't been tested.", "Spin–orbit coupling is left out, which can move the gradients at and beside Sb. In our tests it moved some heavy elements' by next to nothing, and Bi's in Bi₂Se₃ by over half.", "Where the asymmetry is near 1, the signs and Vzz's axis say little."], "caution": "The crystal's structure or ground state is in some doubt; see the notes after the results.", "values": {"sites": {"Sb": {"isomer_shift_mm_per_s": 0.0, "quadrupole_coupling_mm_per_s": 5.51, "Vzz_1e21_V_per_m2": -12.6, "asymmetry": 0.87, "Vzz_axis": "at right angles to c"}}}, "structure": {"cell": {"a": 6.72, "c": 5.903}, "sites": [["Nb", "4a", 0, 0, 0.25], ["Sb", "8h", 0.1516, 0.6516, 0]], "relaxed_in": "r²SCAN", "starting_structure": "a calculated one from the Alexandria database"}, "ground_state": {"method": "r²SCAN", "program": "dft", "energy_above_hull_meV_per_atom": 103, "magnetic_order": "none"}, "notes_on_the_results": {"notes": ["By Löwdin's projections, Sb's valence shell holds 1.60 s and 3.33 p electrons, of which the p orbital along the axis of Vzz holds 1.18 electrons, and the two across it 1.07 each on average. These counts move charge from anions to cations, so they compare only between sites with like neighbours, and to about 0.03 electron. In our tests an imbalance of under 0.2 electron followed the gradient poorly. In a few test crystals an s electron was worth about −19 mm/s of shift, and a p electron +1.", "The remaining notes are on the crystal's structure and ground state.", "The crystal lies 103 meV per atom above another structure of this formula, a measured one (COD 2009932) in space group C2/m."]}, "run_times": {"this_property": ["r²SCAN single point with electric field gradients (6 atoms, 2,916 k-points): 13 s on 16 vCPUs (Intel Xeon).", "r²SCAN single point with electric field gradients (6 atoms, 1,372 k-points): 20 s on 4 vCPUs (Intel Xeon).", "r²SCAN single point (6 atoms, 9×9×9 k-mesh): 22 s on 4 vCPUs (Intel Xeon).", "Together these used 6.3 vCPU-minutes."]}}